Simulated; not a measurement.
{"formula": "RbBi2", "space_group": "Fd-3m", "property": "sound speeds, the Debye temperature, and rough estimates of the thermal conductivity", "method": {"name": "Christoffel's equation for sound, starting from the crystal as relaxed in BLYP", "program": "dft", "run_in": "BLYP", "by_quantity": ["Debye temperature, longitudinal speed of sound, transverse speed of sound: BLYP, from the elastic constants"], "in_general": "The elastic constants, from strained cells in the ground state's own method, give the speeds and the Debye temperature. Cahill's model gives the conductivity of a glass, and Slack's formula a rough one for the crystal, with no scattering calculated and the anharmonicity guessed from Poisson's ratio. In our test on 51 measured crystals, with r²SCAN's elastic constants, Slack's was typically off by a factor of 2.6, either way. The ground state's own program gives the stresses. Our own scripts fit the elastic constants to them, and apply the published formulas."}, "values": {"longitudinal_sound_speed_of_a_polycrystal_in_km/s": 2.16, "shear_sound_speed_of_a_polycrystal_in_km/s": 0.98, "Debye_mean_of_the_sound_speeds_in_km/s": 1.11, "highest_sound_speed_in_any_direction_in_km/s": 2.17, "lowest_sound_speed_in_any_direction_in_km/s": 0.97, "acoustic_impedance_of_a_polycrystal_in_MRayl": 14.6, "Debye_temperature_from_the_elastic_constants_in_K": 96, "least_lattice_thermal_conductivity_at_300_K_by_Cahill's_model_in_W/(m_K)": 0.19, "lattice_thermal_conductivity_at_300_K_by_Slack's_formula_in_W/(m_K)": null}, "structure": {"origin_choice": 2, "cell": {"a": 9.964}, "sites": [["Rb", "8a", 0.125, 0.125, 0.125], ["Bi", "16d", 0.5, 0.5, 0.5]], "relaxed_in": "BLYP", "starting_structure": "a calculated one from the Materials Project"}, "notes_on_the_results": {"notes": ["Sound, from the elastic constants by the DFT code's BLYP: in a polycrystal 2.16 km/s lengthwise and 0.98 in shear, from a bulk modulus of 22.9 GPa, a shear modulus of 6.5 GPa and a density of 6.76 g/cm³. Its acoustic impedance is 14.6 MRayl.", "The three waves' speeds in km/s are 2.16, 0.99 and 0.99 along a. Over all directions they range from 0.97 to 2.17.", "Debye temperature: 96 K, from a mean speed of 1.11 km/s, which is over the single crystal's directions and weights the slowest waves most.", "Cahill's model gives 0.19 W/(m K) at 300 K for the conductivity that its lattice would have as a glass, which is roughly the least that it could have.", "In BLYP it is a metal, whose electrons carry and scatter heat, so Slack's estimate is left out."]}, "run_times": {"this_calculation": ["BLYP relaxation in a fixed cell for the elastic constants, 2 runs (6 atoms, 10×10×10 k-mesh): 6 s (1 step) and 15 s (3 steps) on 16 vCPUs (AMD EPYC)."]}}